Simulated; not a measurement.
{"series": "Ions by the loss of H from SiHBrX2, in the gas", "what_changes": "the ligand X", "about": "These values are gathered from the members' own records, and the series may have further members that aren't given here. A pair of members is compared in the methods that have both. The methods disagree on it if two put it in opposite orders, each by more than any stated margin, and it's otherwise too close to tell if one is within that margin. Signs are counted likewise. A percentage is null where the mean size is within the margin. Agreement between methods doesn't show that they're right.", "quantities": [{"quantity": "the threshold at 0 K of dissociative attachment, with the electron on what is lost, in eV", "methods_and_checks": ["A threshold is the least energy that an electron has to bring for the parts at rest, with no barrier or resonance calculated, and a negative one means that the step gives out energy. Single points in PySCF, in a triple-zeta basis with diffuse functions (quadruple zeta for CCSD(T)), on ωB97X-D3(BJ) structures, with a shared spin–orbit shift and, unless the value is vertical, zero-point energy. A member may never have been made. Each ion has the lowest form that any start reached. Other isomers weren't searched for, and may lie lower. Thresholds of attachment aren't checked against measurements."], "members": [{"member": "e⁻ + SiHF2Br → SiF2Br + H⁻ (X = F)", "ωB97M-V": 3.32, "PBE0-D3(BJ)": 3.26, "r²SCAN-D4": 3.17, "B2GP-PLYP-D3(BJ)": 3.46, "CCSD(T)": 3.38}, {"member": "e⁻ + SiHCl2Br → SiCl2Br + H⁻ (X = Cl)", "ωB97M-V": 3.1, "PBE0-D3(BJ)": 3.04, "r²SCAN-D4": 2.94, "B2GP-PLYP-D3(BJ)": 3.23, "CCSD(T)": 3.16}, {"member": "e⁻ + SiHBrI2 → SiBrI2 + H⁻ (X = I)", "ωB97M-V": 2.85, "PBE0-D3(BJ)": 2.8, "r²SCAN-D4": 2.69, "B2GP-PLYP-D3(BJ)": 2.96, "CCSD(T)": 2.89}], "agreement": {"margin": 0.05, "all methods": {"on_each_member's_sign": {"agree": 3, "disagree": 0}, "on_each_pair's_order": {"agree": 3, "disagree": 0}}, "PBE0-D3(BJ) against ωB97M-V": {"on_each_member's_sign": {"agree": 3, "disagree": 0}, "on_each_pair's_order": {"agree": 3, "disagree": 0}, "mean_difference": -0.0567, "mean_absolute_difference_as_percent_of_the_mean_size": 1.8, "mean_absolute_difference_in_changes_between_members_as_percent_of_their_mean_size": 2.1}, "r²SCAN-D4 against ωB97M-V": {"on_each_member's_sign": {"agree": 3, "disagree": 0}, "on_each_pair's_order": {"agree": 3, "disagree": 0}, "mean_difference": -0.157, "mean_absolute_difference_as_percent_of_the_mean_size": 5.1, "mean_absolute_difference_in_changes_between_members_as_percent_of_their_mean_size": 2.1}, "B2GP-PLYP-D3(BJ) against ωB97M-V": {"on_each_member's_sign": {"agree": 3, "disagree": 0}, "on_each_pair's_order": {"agree": 3, "disagree": 0}, "mean_difference": 0.127, "mean_absolute_difference_as_percent_of_the_mean_size": 4.1, "mean_absolute_difference_in_changes_between_members_as_percent_of_their_mean_size": 6.4}, "CCSD(T) against ωB97M-V": {"on_each_member's_sign": {"agree": 3, "disagree": 0}, "on_each_pair's_order": {"agree": 3, "disagree": 0}, "mean_difference": 0.0533, "mean_absolute_difference_as_percent_of_the_mean_size": 1.7, "mean_absolute_difference_in_changes_between_members_as_percent_of_their_mean_size": 4.3}}}, {"quantity": "the threshold at 0 K of dissociative ionisation, in eV", "methods_and_checks": ["A threshold is the least energy that an electron has to bring for the parts at rest, with no barrier or resonance calculated, and a negative one means that the step gives out energy. Single points in PySCF, in a triple-zeta basis with diffuse functions (quadruple zeta for CCSD(T)), on ωB97X-D3(BJ) structures, with a shared spin–orbit shift and, unless the value is vertical, zero-point energy. A member may never have been made. Each ion has the lowest form that any start reached. Other isomers weren't searched for, and may lie lower. The check that follows covers only the members that are marked as within it. On 16 measured thresholds of dissociative ionisation (of halomethanes, three hydrides and three carbonyls), ωB97M-V is off by a mean of 0.25 eV (2.1%), which passes the limit of 3% that was set beforehand, as do its trends."], "members": [{"member": "e⁻ + SiHF2Br → SiF2Br⁺ + H + 2 e⁻ (X = F)", "ωB97M-V": 12.38, "PBE0-D3(BJ)": 12.34, "r²SCAN-D4": 12.37, "B2GP-PLYP-D3(BJ)": 12.34, "CCSD(T)": 12.45}, {"member": "e⁻ + SiHCl2Br → SiCl2Br⁺ + H + 2 e⁻ (X = Cl)", "ωB97M-V": 11.54, "PBE0-D3(BJ)": 11.48, "r²SCAN-D4": 11.5, "B2GP-PLYP-D3(BJ)": 11.48, "CCSD(T)": 11.62}, {"member": "e⁻ + SiHBrI2 → SiBrI2⁺ + H + 2 e⁻ (X = I)", "ωB97M-V": 10.93, "PBE0-D3(BJ)": 10.79, "r²SCAN-D4": 10.8, "B2GP-PLYP-D3(BJ)": 10.76, "CCSD(T)": 10.92}], "agreement": {"margin": 0.05, "all methods": {"on_each_member's_sign": {"agree": 3, "disagree": 0}, "on_each_pair's_order": {"agree": 3, "disagree": 0}}, "PBE0-D3(BJ) against ωB97M-V": {"on_each_member's_sign": {"agree": 3, "disagree": 0}, "on_each_pair's_order": {"agree": 3, "disagree": 0}, "mean_difference": -0.08, "mean_absolute_difference_as_percent_of_the_mean_size": 0.7, "mean_absolute_difference_in_changes_between_members_as_percent_of_their_mean_size": 6.9}, "r²SCAN-D4 against ωB97M-V": {"on_each_member's_sign": {"agree": 3, "disagree": 0}, "on_each_pair's_order": {"agree": 3, "disagree": 0}, "mean_difference": -0.06, "mean_absolute_difference_as_percent_of_the_mean_size": 0.5, "mean_absolute_difference_in_changes_between_members_as_percent_of_their_mean_size": 8.3}, "B2GP-PLYP-D3(BJ) against ωB97M-V": {"on_each_member's_sign": {"agree": 3, "disagree": 0}, "on_each_pair's_order": {"agree": 3, "disagree": 0}, "mean_difference": -0.09, "mean_absolute_difference_as_percent_of_the_mean_size": 0.8, "mean_absolute_difference_in_changes_between_members_as_percent_of_their_mean_size": 9.0}, "CCSD(T) against ωB97M-V": {"on_each_member's_sign": {"agree": 3, "disagree": 0}, "on_each_pair's_order": {"agree": 3, "disagree": 0}, "mean_difference": 0.0467, "mean_absolute_difference_as_percent_of_the_mean_size": 0.5, "mean_absolute_difference_in_changes_between_members_as_percent_of_their_mean_size": 6.2}}}, {"quantity": "the threshold at 0 K of dissociative attachment, with the electron on what remains, in eV", "methods_and_checks": ["A threshold is the least energy that an electron has to bring for the parts at rest, with no barrier or resonance calculated, and a negative one means that the step gives out energy. Single points in PySCF, in a triple-zeta basis with diffuse functions (quadruple zeta for CCSD(T)), on ωB97X-D3(BJ) structures, with a shared spin–orbit shift and, unless the value is vertical, zero-point energy. A member may never have been made. Each ion has the lowest form that any start reached. Other isomers weren't searched for, and may lie lower. Thresholds of attachment aren't checked against measurements."], "members": [{"member": "e⁻ + SiHF2Br → SiF2Br⁻ + H (X = F)", "ωB97M-V": 1.2, "PBE0-D3(BJ)": 1.21, "r²SCAN-D4": 1.32, "B2GP-PLYP-D3(BJ)": 1.29, "CCSD(T)": 1.34}, {"member": "e⁻ + SiHCl2Br → SiCl2Br⁻ + H (X = Cl)", "ωB97M-V": 0.77, "PBE0-D3(BJ)": 0.76, "r²SCAN-D4": 0.85, "B2GP-PLYP-D3(BJ)": 0.82, "CCSD(T)": 0.88}, {"member": "e⁻ + SiHBrI2 → SiBrI2⁻ + H (X = I)", "ωB97M-V": 0.31, "PBE0-D3(BJ)": 0.3, "r²SCAN-D4": 0.37, "B2GP-PLYP-D3(BJ)": 0.34, "CCSD(T)": 0.39}], "agreement": {"margin": 0.05, "all methods": {"on_each_member's_sign": {"agree": 3, "disagree": 0}, "on_each_pair's_order": {"agree": 3, "disagree": 0}}, "PBE0-D3(BJ) against ωB97M-V": {"on_each_member's_sign": {"agree": 3, "disagree": 0}, "on_each_pair's_order": {"agree": 3, "disagree": 0}, "mean_difference": -0.00333, "mean_absolute_difference_as_percent_of_the_mean_size": 1.3, "mean_absolute_difference_in_changes_between_members_as_percent_of_their_mean_size": 2.2}, "r²SCAN-D4 against ωB97M-V": {"on_each_member's_sign": {"agree": 3, "disagree": 0}, "on_each_pair's_order": {"agree": 3, "disagree": 0}, "mean_difference": 0.0867, "mean_absolute_difference_as_percent_of_the_mean_size": 11.4, "mean_absolute_difference_in_changes_between_members_as_percent_of_their_mean_size": 6.7}, "B2GP-PLYP-D3(BJ) against ωB97M-V": {"on_each_member's_sign": {"agree": 3, "disagree": 0}, "on_each_pair's_order": {"agree": 3, "disagree": 0}, "mean_difference": 0.0567, "mean_absolute_difference_as_percent_of_the_mean_size": 7.5, "mean_absolute_difference_in_changes_between_members_as_percent_of_their_mean_size": 6.7}, "CCSD(T) against ωB97M-V": {"on_each_member's_sign": {"agree": 3, "disagree": 0}, "on_each_pair's_order": {"agree": 3, "disagree": 0}, "mean_difference": 0.11, "mean_absolute_difference_as_percent_of_the_mean_size": 14.5, "mean_absolute_difference_in_changes_between_members_as_percent_of_their_mean_size": 6.7}}}]}